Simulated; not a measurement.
{"formula": "AgCu3S2", "space_group": "Ibam", "property": "refractive index and optical absorption", "method": {"name": "r²SCAN by independent particles, moved to HSE06's gap, without excitons, local fields, phonons or spin–orbit coupling", "program": "dft", "known_error": "In our tests on 54 crystals with direct gaps over 1.2 eV, it missed the refractive index measured below the gap by 3% on average, while Abbe numbers were about a quarter too high, and absorption near the edge was often only half the measured."}, "notes": ["The onsets share the error of HSE06's gap. In our tests on 80 compounds of Cu or Ag, HSE06 missed the measured gap by 0.35 eV on average, and was usually too narrow.", "The remaining notes are on the crystal's structure and ground state.", "r²SCAN puts Cu's and Ag's filled d levels too high, so such a compound's gap is typically 0.6 to 1.1 eV too narrow, and can close."], "values": {"refractive_index_at_long_wavelengths": 2.62, "electronic_permittivity": 6.87, "refractive_index_at_589_nm": 2.89, "refractive_index_at_589_nm_by_polarisation": {"along a": 2.9, "along b": 2.77, "along c": 3.01}, "birefringence_at_long_wavelengths": 0.141, "birefringence_at_589_nm": 0.242, "abbe_number": null, "onset_of_direct_absorption_at_1_per_μm_eV": 2.38, "onset_above_band_gap_eV": 0.65, "onset_of_direct_absorption_at_10_per_μm_eV": 2.98, "direct_absorption_at_589_nm_per_μm": 0, "efficiency_of_an_ideal_solar_cell_0.5_μm_thick_by_direct_absorption_percent": 10.0}, "structure": {"cell": {"a": 7.308, "b": 9.159, "c": 6.811}, "sites": [["Ag", "4a", 0, 0, 0.25], ["Cu", "4d", 0.5, 0, 0], ["Cu", "8e", 0.25, 0.25, 0.25], ["S", "8j", 0.2428, 0.1091, 0]], "relaxed_in": "r²SCAN", "starting_structure": "a calculated one from the Alexandria database"}, "ground_state": {"method": "r²SCAN", "program": "dft", "energy_above_hull_meV_per_atom": 92, "magnetic_order": "none"}, "notes_on_the_results": {"notes": ["Every transition is moved up by 0.89 eV, which makes the least direct gap 2.05 eV, as in HSE06. The band gap in HSE06 is 1.73 eV, and without phonons nothing is absorbed between the two.", "The transition across r²SCAN's least direct gap, at Γ, is forbidden or nearly so: its Kane energy 2|p|²/m is under 0.01 eV. The first transition at that point whose mean Kane energy is 1 eV or more lies 0.30 eV higher.", "Direct absorption that is under 1 per μm, but can still matter in a thick piece, begins at the least direct gap of 2.05 eV.", "Some polarisation reaches 1 per μm at 2.35 eV, and at 2.68 eV all of them do, a spread of 0.33 eV. By axis, it is first reached at 2.61 eV along a, 2.68 eV along b and 2.35 eV along c.", "Up to 9 eV, the mean ε₂, smoothed by 0.1 eV, has a peak of 9.7 at 4.6 eV.", "The mean index rises by 0.3050 from 656 to 486 nm, for an Abbe number of 6.2, which doesn't count, since the crystal absorbs at or near those wavelengths.", "Sunlight (AM1.5G) offers 21.6 mA/cm² above the band gap of 1.73 eV, of which a film 500 nm thick on a mirror, with no reflection at its front, absorbs 7.7 by direct transitions. With only the radiative loss of a perfect absorber with that gap, a film's efficiency would be 10.0%. With so indirect a gap a real film also absorbs with a phonon's help, as silicon does, and could be far more efficient."]}, "run_times": {"this_property": ["HSE06 single point (12 atoms, 4×4×4 k-mesh): 24 s on 16 vCPUs (AMD EPYC).", "r²SCAN single point with independent-particle optics (12 atoms, 144 k-points, 72-point k-mesh for the optics, 133 bands, k·p interpolation between the k-points): 72 s on 4 vCPUs (AMD EPYC).", "r²SCAN single point with independent-particle optics (12 atoms, 144 k-points, 1 k-point for the optics, 18 empty bands): 24 s on 4 vCPUs (AMD EPYC).", "Together these used 13 vCPU-minutes."]}}